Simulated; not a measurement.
{"material": "amorphous Hf₀.₉Ca₀.₁O₁.₉ on Si", "family": "amorphous insulators on silicon, germanium and other cubic channels", "design": {"channel": "Si", "host": "Hf", "guest": "Ca", "share": 0.1, "nitrogen": 0}, "what": "one periodic stack of amorphous Hf₀.₉Ca₀.₁O₁.₉ and Si(001), with two interfaces", "formula": "Ca4Hf35O90Si88", "method": "A stack is periodic, with two abrupt interfaces on Si(001), and has no native oxide, interlayer, hydrogen or fixed charge. The insulator has just enough extra anions to take the electrons of the faces' cut bonds. The insulator was melted and quenched between the faces by the learned potential PET-MAD, with every mass set to 25 u, under restraints that keep the channel whole, its back bonds free of anions, the anions apart and the film unpolarised. Then r²SCAN relaxed it for up to about eight steps at one k-point, with the channel's inner planes held, and lined up the two sides by the potentials at their atoms. The insulator's edges are medians over 6 cells of the glass alone, which PET-MAD quenched and r²SCAN relaxed. They are from PBE0 with 1/ε∞ of exact exchange, in one snapshot of PET-MAD's zero-point and 300 K vibrations. The channel's edges are HSE06's at r²SCAN's lattice, with the valence edge raised as spin–orbit coupling raises r²SCAN's. The code is our DFT code, but for the channel's lattice and spin–orbit shift and the glass's ε∞, which are VASP's.", "check_against_measurements": {"summary": "This method failed its check, against internal photoemission from one group on 12 channels and photoemission from seven groups on silicon. Between channels, a change in the insulator's conduction edge over the channel's valence edge was 0.68 eV off (root mean square), where 0.5 was allowed and predicting no change gives 0.70. A change of insulator was 0.69 eV off for electrons, against 0.64, and 0.87 for holes, against 0.92. Without silica, both were about twice as far off as predicting no change. Against internal photoemission, the conduction edges of insulators other than silica lay 0.5 eV too low on silicon, on average, and 0.5 eV too high on germanium. Barriers for holes were 0.7 eV too high on average, and Al₂O₃'s and HfO₂'s on silicon 0.9 to 2.3 eV too high. Nine of the alloy channels weren't compared, SiGe among them. The channel's gap, which the barrier for electrons subtracts, is unchecked, as are the density, the permittivity and the bonds.", "properties": {}}, "caveats": ["The potential feels no long-range field, and it sets where the ions near the interface end up, and so the interface's dipole. Melting eight pairs again in r²SCAN moved their mean barriers by up to 0.7 eV, and the standard errors leave that out.", "A stack has a gap if r²SCAN gives it over 0.3 eV at its one k-point. The others are averaged in, and the mean is unsound if they are the majority.", "By our own rule, a cell is partly crystallised if its cations' strongest Bragg peak is over half a perfect crystal's. Glassy ones have 0.15 to 0.4 of it, and some lie between.", "The hybrid's gaps of these glasses can miss those of real films by about 2 eV either way. Silica's is 9.9 eV against a measured 8.9 (Afanas'ev and Stesmans, 2000)."], "against_photoemission": "This very pair wasn't compared. In the check's HfO₂ on Si, the insulator's conduction edge over the channel's valence edge is 0.65 eV below the median of 3 series of measurements (whose values span 0.1 eV), and the barrier for holes is 1.12 eV above the median of 6 series of measurements (whose values span 0.6 eV). In the check's Hf₀.₉Si₀.₁O₂ on Si, the insulator's conduction edge over the channel's valence edge is 0.25 eV below one group's measured value, and the barrier for holes is 0.63 eV above one group's measured value. This design may miss by another amount.", "this_stack": {"electron_barrier_ev": 1.591, "hole_barrier_ev": 3.527, "r2scan_gap_at_one_k_point_ev": 1.042}, "mean_of_all_stacks": {"electron_barrier_ev": 1.616, "hole_barrier_ev": 3.502, "percent_with_a_gap": 100.0}, "partly_crystallised": false, "strongest_bragg_peak_of_the_cations": 0.242, "mean_atom_of_the_channel_faces": {"bonds_to_insulator_anions": 2.0, "bonds_to_insulator_cations": 0.0, "bonds_along_the_face": 0.0, "share_with_under_four_bonds": 0.0}, "largest_force_left_ev_angstrom": 0.044, "quench_ps": 13.8, "structure_from_learned_potential": {"lattice_angstrom": [[10.88, 0.0, 0.0], [0.0, 10.88, 0.0], [0.0, 0.0, 30.6]], "sites_fractional": [["Si", 0.018, 0.0196, 0.4476], ["Si", 0.2357, 0.2183, 0.4434], ["Si", 0.9791, 0.4835, 0.4404], ["Si", 0.2746, 0.7703, 0.4431], ["Si", 0.4774, 0.9773, 0.4445], ["Si", 0.7652, 0.2701, 0.4469], ["Si", 0.5256, 0.5222, 0.4542], ["Si", 0.7304, 0.7322, 0.4433], ["Si", 0.1273, 0.3697, 0.4014], ["Si", 0.3768, 0.1195, 0.3985], ["Si", 0.1226, 0.8742, 0.402], ["Si", 0.3836, 0.6219, 0.4029], ["Si", 0.6203, 0.3775, 0.404], ["Si", 0.8756, 0.1275, 0.4026], ["Si", 0.6217, 0.8733, 0.4], ["Si", 0.8723, 0.6267, 0.3984], ["Si", 0.9996, 0.2492, 0.3559], ["Si", 0.2466, 0.9979, 0.3554], ["Si", 0.0009, 0.751, 0.356], ["Si", 0.2521, 0.5007, 0.3579], ["Si", 0.5014, 0.2512, 0.357], ["Si", 0.7501, 0.0013, 0.3574], ["Si", 0.4994, 0.7476, 0.3554], ["Si", 0.7464, 0.4967, 0.3561], ["Si", 0.125, 0.125, 0.3111], ["Si", 0.375, 0.375, 0.3111], ["Si", 0.125, 0.625, 0.3111], ["Si", 0.375, 0.875, 0.3111], ["Si", 0.625, 0.125, 0.3111], ["Si", 0.875, 0.375, 0.3111], ["Si", 0.625, 0.625, 0.3111], ["Si", 0.875, 0.875, 0.3111], ["Si", 0.0, 0.0, 0.2667], ["Si", 0.25, 0.25, 0.2667], ["Si", 0.0, 0.5, 0.2667], ["Si", 0.25, 0.75, 0.2667], ["Si", 0.5, 0.0, 0.2667], ["Si", 0.75, 0.25, 0.2667], ["Si", 0.5, 0.5, 0.2667], ["Si", 0.75, 0.75, 0.2667], ["Si", 0.125, 0.375, 0.2222], ["Si", 0.375, 0.125, 0.2222], ["Si", 0.125, 0.875, 0.2222], ["Si", 0.375, 0.625, 0.2222], ["Si", 0.625, 0.375, 0.2222], ["Si", 0.875, 0.125, 0.2222], ["Si", 0.625, 0.875, 0.2222], ["Si", 0.875, 0.625, 0.2222], ["Si", 0.0, 0.25, 0.1778], ["Si", 0.25, 0.0, 0.1778], ["Si", 0.0, 0.75, 0.1778], ["Si", 0.25, 0.5, 0.1778], ["Si", 0.5, 0.25, 0.1778], ["Si", 0.75, 0.0, 0.1778], ["Si", 0.5, 0.75, 0.1778], ["Si", 0.75, 0.5, 0.1778], ["Si", 0.125, 0.125, 0.1333], ["Si", 0.375, 0.375, 0.1333], ["Si", 0.125, 0.625, 0.1333], ["Si", 0.375, 0.875, 0.1333], ["Si", 0.625, 0.125, 0.1333], ["Si", 0.875, 0.375, 0.1333], ["Si", 0.625, 0.625, 0.1333], ["Si", 0.875, 0.875, 0.1333], ["Si", 0.9992, 0.9983, 0.089], ["Si", 0.2463, 0.2574, 0.0888], ["Si", 0.9959, 0.5008, 0.0873], ["Si", 0.2471, 0.7554, 0.0899], ["Si", 0.496, 0.0023, 0.0895], ["Si", 0.7449, 0.2596, 0.0893], ["Si", 0.5003, 0.4986, 0.0886], ["Si", 0.7516, 0.7504, 0.0884], ["Si", 0.1253, 0.3822, 0.0419], ["Si", 0.3758, 0.1354, 0.0459], ["Si", 0.1234, 0.874, 0.0427], ["Si", 0.3731, 0.6292, 0.0486], ["Si", 0.6281, 0.385, 0.0406], ["Si", 0.8699, 0.1297, 0.0492], ["Si", 0.6222, 0.8766, 0.0465], ["Si", 0.8708, 0.6245, 0.0411], ["Si", 0.0077, 0.2328, 0.0044], ["Si", 0.229, 0.0308, 0.0052], ["Si", 0.0186, 0.7263, 0.9983], ["Si", 0.2377, 0.5327, 0.0007], ["Si", 0.5209, 0.2364, 0.0002], ["Si", 0.725, 0.0276, 0.0066], ["Si", 0.5102, 0.7358, 0.0042], ["Si", 0.722, 0.5353, 0.9912], ["Hf", 0.8936, 0.6198, 0.6036], ["O", 0.8527, 0.305, 0.8089], ["O", 0.2204, 0.7545, 0.5743], ["Hf", 0.13, 0.9147, 0.8471], ["O", 0.2974, 0.8491, 0.6544], ["O", 0.9192, 0.1865, 0.7176], ["O", 0.3608, 0.087, 0.6796], ["O", 0.5386, 0.0426, 0.4865], ["O", 0.0572, 0.4575, 0.8057], ["Hf", 0.6764, 0.2894, 0.7829], ["O", 0.3655, 0.8393, 0.7336], ["O", 0.2509, 0.4777, 0.5486], ["Hf", 0.8815, 0.4957, 0.7963], ["Hf", 0.2085, 0.5625, 0.7987], ["Hf", 0.7312, 0.1145, 0.7045], ["Hf", 0.0005, 0.6884, 0.7133], ["O", 0.1725, 0.6318, 0.7321], ["O", 0.8324, 0.957, 0.7053], ["O", 0.7752, 0.1102, 0.7754], ["Ca", 0.7347, 0.851, 0.6519], ["Hf", 0.5585, 0.5745, 0.7808], ["O", 0.6224, 0.1276, 0.9907], ["Hf", 0.4093, 0.2755, 0.7337], ["O", 0.5582, 0.4475, 0.8886], ["O", 0.233, 0.067, 0.8714], ["O", 0.2763, 0.4883, 0.8532], ["O", 0.781, 0.7625, 0.5888], ["O", 0.5083, 0.9461, 0.8057], ["O", 0.9844, 0.7174, 0.5532], ["O", 0.7643, 0.5036, 0.9411], ["O", 0.1372, 0.0998, 0.7394], ["O", 0.3228, 0.3224, 0.6794], ["O", 0.6188, 0.0213, 0.6653], ["Hf", 0.587, 0.2671, 0.8933], ["O", 0.7119, 0.7588, 0.9008], ["O", 0.0211, 0.5251, 0.4899], ["O", 0.7758, 0.4213, 0.7323], ["O", 0.5164, 0.4008, 0.7636], ["O", 0.7913, 0.7959, 0.4859], ["Hf", 0.8643, 0.8559, 0.5402], ["O", 0.1356, 0.1104, 0.4547], ["O", 0.1124, 0.1729, 0.5852], ["O", 0.7755, 0.4962, 0.5639], ["O", 0.4364, 0.8019, 0.9648], ["O", 0.112, 0.124, 0.9923], ["O", 0.7639, 0.2475, 0.6591], ["O", 0.8437, 0.464, 0.6429], ["Hf", 0.2249, 0.1933, 0.6402], ["O", 0.9537, 0.77, 0.9535], ["Hf", 0.1451, 0.625, 0.5364], ["Hf", 0.6955, 0.5799, 0.8792], ["O", 0.5293, 0.7951, 0.6482], ["Hf", 0.7038, 0.5357, 0.6858], ["O", 0.8641, 0.3887, 0.46], ["O", 0.7783, 0.0249, 0.5551], ["O", 0.766, 0.2316, 0.8894], ["O", 0.0102, 0.4917, 0.7073], ["O", 0.0316, 0.7151, 0.644], ["Hf", 0.2321, 0.9653, 0.7099], ["O", 0.4857, 0.4755, 0.5006], ["O", 0.9995, 0.9838, 0.8959], ["O", 0.6877, 0.4726, 0.8138], ["Hf", 0.3672, 0.8127, 0.8008], ["Hf", 0.4047, 0.7146, 0.685], ["O", 0.496, 0.005, 0.8904], ["O", 0.8964, 0.6556, 0.7649], ["Hf", 0.126, 0.8514, 0.6149], ["O", 0.2702, 0.0208, 0.9542], ["O", 0.3187, 0.4995, 0.9586], ["O", 0.6108, 0.6367, 0.985], ["Hf", 0.9603, 0.1202, 0.5528], ["Hf", 0.9095, 0.4075, 0.53], ["Ca", 0.1392, 0.2559, 0.7985], ["Hf", 0.6033, 0.8739, 0.8566], ["O", 0.0984, 0.3201, 0.6604], ["O", 0.1869, 0.7462, 0.8158], ["O", 0.374, 0.8752, 0.4601], ["O", 0.7336, 0.2216, 0.4955], ["O", 0.0175, 0.4943, 0.5737], ["O", 0.2671, 0.9653, 0.8037], ["O", 0.8622, 0.2664, 0.5748], ["Hf", 0.7164, 0.352, 0.6052], ["O", 0.5863, 0.1998, 0.8293], ["O", 0.5712, 0.6348, 0.7191], ["O", 0.9861, 0.0026, 0.8097], ["O", 0.2579, 0.4084, 0.7546], ["O", 0.0168, 0.2105, 0.8639], ["O", 0.3405, 0.1899, 0.7836], ["Hf", 0.8547, 0.8811, 0.9165], ["O", 0.3229, 0.2657, 0.5916], ["O", 0.5843, 0.2026, 0.7312], ["O", 0.0299, 0.2669, 0.5159], ["O", 0.9949, 0.9503, 0.5827], ["Hf", 0.202, 0.303, 0.5436], ["O", 0.3879, 0.6286, 0.7856], ["Hf", 0.8567, 0.1291, 0.8406], ["O", 0.1967, 0.8299, 0.8984], ["Hf", 0.4651, 0.9698, 0.6381], ["O", 0.6343, 0.627, 0.4598], ["O", 0.8654, 0.5493, 0.8599], ["O", 0.6224, 0.6967, 0.8262], ["Hf", 0.6201, 0.1115, 0.5383], ["O", 0.487, 0.2834, 0.9514], ["O", 0.7619, 0.9733, 0.8633], ["Hf", 0.9675, 0.021, 0.7447], ["Hf", 0.9266, 0.3398, 0.6835], ["O", 0.3186, 0.5712, 0.6627], ["O", 0.1263, 0.6266, 0.9864], ["O", 0.1476, 0.0181, 0.6518], ["Hf", 0.2008, 0.4652, 0.6951], ["O", 0.9675, 0.9958, 0.4981], ["O", 0.4285, 0.79, 0.865], ["O", 0.9666, 0.2499, 0.9542], ["O", 0.7857, 0.9763, 0.9622], ["Ca", 0.9223, 0.3781, 0.9013], ["Hf", 0.1133, 0.1447, 0.917], ["Hf", 0.4024, 0.0946, 0.8347], ["O", 0.5998, 0.4695, 0.6385], ["Ca", 0.45, 0.442, 0.5706], ["O", 0.2908, 0.2579, 0.4907], ["Hf", 0.3379, 0.4009, 0.9041], ["Hf", 0.3568, 0.8894, 0.9169], ["O", 0.2093, 0.7027, 0.4835], ["O", 0.4038, 0.2468, 0.8737], ["O", 0.0685, 0.8674, 0.7238], ["O", 0.1928, 0.3042, 0.9197], ["O", 0.5043, 0.02, 0.5801], ["O", 0.8193, 0.6732, 0.6744], ["O", 0.5879, 0.2701, 0.5708]]}, "structure_after_r2scan": {"lattice_angstrom": [[10.88, 0.0, 0.0], [0.0, 10.88, 0.0], [0.0, 0.0, 30.6]], "sites_fractional": [["Si", 0.0219, 0.0143, 0.4467], ["Si", 0.2303, 0.2231, 0.4465], ["Si", 0.9802, 0.4799, 0.4377], ["Si", 0.2776, 0.7702, 0.4393], ["Si", 0.4782, 0.9763, 0.4431], ["Si", 0.7651, 0.2658, 0.4429], ["Si", 0.5258, 0.5175, 0.448], ["Si", 0.7295, 0.7272, 0.4411], ["Si", 0.1285, 0.3679, 0.4004], ["Si", 0.3754, 0.1248, 0.4012], ["Si", 0.1246, 0.8738, 0.4003], ["Si", 0.3846, 0.6216, 0.4005], ["Si", 0.6212, 0.3738, 0.4009], ["Si", 0.8774, 0.1211, 0.4023], ["Si", 0.6225, 0.8723, 0.3995], ["Si", 0.8743, 0.6264, 0.3974], ["Si", 0.999, 0.2474, 0.3555], ["Si", 0.2487, 0.0016, 0.3557], ["Si", 0.0016, 0.7511, 0.355], ["Si", 0.2519, 0.5002, 0.3568], ["Si", 0.499, 0.2489, 0.356], ["Si", 0.7499, 0.9995, 0.3566], ["Si", 0.5004, 0.7482, 0.3543], ["Si", 0.748, 0.4966, 0.355], ["Si", 0.125, 0.125, 0.3111], ["Si", 0.375, 0.375, 0.3111], ["Si", 0.125, 0.625, 0.3111], ["Si", 0.375, 0.875, 0.3111], ["Si", 0.625, 0.125, 0.3111], ["Si", 0.875, 0.375, 0.3111], ["Si", 0.625, 0.625, 0.3111], ["Si", 0.875, 0.875, 0.3111], ["Si", 0.0, 0.0, 0.2667], ["Si", 0.25, 0.25, 0.2667], ["Si", 0.0, 0.5, 0.2667], ["Si", 0.25, 0.75, 0.2667], ["Si", 0.5, 0.0, 0.2667], ["Si", 0.75, 0.25, 0.2667], ["Si", 0.5, 0.5, 0.2667], ["Si", 0.75, 0.75, 0.2667], ["Si", 0.125, 0.375, 0.2222], ["Si", 0.375, 0.125, 0.2222], ["Si", 0.125, 0.875, 0.2222], ["Si", 0.375, 0.625, 0.2222], ["Si", 0.625, 0.375, 0.2222], ["Si", 0.875, 0.125, 0.2222], ["Si", 0.625, 0.875, 0.2222], ["Si", 0.875, 0.625, 0.2222], ["Si", 0.0, 0.25, 0.1778], ["Si", 0.25, 0.0, 0.1778], ["Si", 0.0, 0.75, 0.1778], ["Si", 0.25, 0.5, 0.1778], ["Si", 0.5, 0.25, 0.1778], ["Si", 0.75, 0.0, 0.1778], ["Si", 0.5, 0.75, 0.1778], ["Si", 0.75, 0.5, 0.1778], ["Si", 0.125, 0.125, 0.1333], ["Si", 0.375, 0.375, 0.1333], ["Si", 0.125, 0.625, 0.1333], ["Si", 0.375, 0.875, 0.1333], ["Si", 0.625, 0.125, 0.1333], ["Si", 0.875, 0.375, 0.1333], ["Si", 0.625, 0.625, 0.1333], ["Si", 0.875, 0.875, 0.1333], ["Si", 0.9993, 0.9976, 0.0888], ["Si", 0.2487, 0.2546, 0.0888], ["Si", 0.9966, 0.4998, 0.0876], ["Si", 0.2489, 0.7529, 0.0898], ["Si", 0.4986, 0.0, 0.0895], ["Si", 0.7461, 0.2576, 0.0891], ["Si", 0.501, 0.4977, 0.0886], ["Si", 0.7516, 0.7506, 0.0879], ["Si", 0.1263, 0.3796, 0.0425], ["Si", 0.3785, 0.1313, 0.0457], ["Si", 0.1236, 0.871, 0.043], ["Si", 0.3739, 0.6262, 0.0477], ["Si", 0.6275, 0.3817, 0.0403], ["Si", 0.8693, 0.1274, 0.048], ["Si", 0.6231, 0.8767, 0.0448], ["Si", 0.871, 0.6228, 0.0411], ["Si", 0.0117, 0.2296, 0.0048], ["Si", 0.2319, 0.0254, 0.0058], ["Si", 0.0205, 0.723, 0.9989], ["Si", 0.2365, 0.5283, 0.0007], ["Si", 0.5206, 0.2334, 0.9998], ["Si", 0.725, 0.0281, 0.0041], ["Si", 0.5124, 0.732, 0.0037], ["Si", 0.723, 0.5309, 0.992], ["Hf", 0.9012, 0.5951, 0.6006], ["O", 0.8576, 0.2975, 0.8103], ["O", 0.2206, 0.7509, 0.5669], ["Hf", 0.1377, 0.9082, 0.8459], ["O", 0.3065, 0.8204, 0.651], ["O", 0.9255, 0.1675, 0.717], ["O", 0.3692, 0.0627, 0.6725], ["O", 0.5453, 0.0415, 0.4846], ["O", 0.0654, 0.4562, 0.8088], ["Hf", 0.6804, 0.2796, 0.7839], ["O", 0.3779, 0.8232, 0.7314], ["O", 0.2564, 0.4809, 0.5487], ["Hf", 0.8891, 0.4845, 0.7973], ["Hf", 0.2163, 0.559, 0.7974], ["Hf", 0.7362, 0.0996, 0.7062], ["Hf", 0.0042, 0.6707, 0.7115], ["O", 0.1761, 0.617, 0.7324], ["O", 0.84, 0.9432, 0.7066], ["O", 0.7751, 0.1065, 0.7762], ["Ca", 0.7482, 0.8374, 0.6512], ["Hf", 0.5665, 0.5653, 0.7812], ["O", 0.6253, 0.1298, 0.9849], ["Hf", 0.4127, 0.2687, 0.7366], ["O", 0.5643, 0.4295, 0.8887], ["O", 0.2389, 0.0573, 0.8708], ["O", 0.2891, 0.4666, 0.8497], ["O", 0.7901, 0.7411, 0.5883], ["O", 0.5204, 0.935, 0.8048], ["O", 0.9853, 0.6908, 0.5501], ["O", 0.7655, 0.496, 0.9416], ["O", 0.1531, 0.0787, 0.7292], ["O", 0.3241, 0.2993, 0.6818], ["O", 0.629, 0.0062, 0.6642], ["Hf", 0.5897, 0.2457, 0.8949], ["O", 0.7181, 0.7505, 0.9008], ["O", 0.0196, 0.509, 0.4885], ["O", 0.7833, 0.4055, 0.7327], ["O", 0.5235, 0.3929, 0.7645], ["O", 0.7914, 0.7853, 0.4846], ["Hf", 0.8681, 0.836, 0.5392], ["O", 0.1375, 0.1068, 0.4539], ["O", 0.1001, 0.1672, 0.5877], ["O", 0.7778, 0.4775, 0.5638], ["O", 0.4393, 0.7946, 0.9631], ["O", 0.1169, 0.1211, 0.9926], ["O", 0.7699, 0.2308, 0.6598], ["O", 0.8535, 0.4456, 0.6427], ["Hf", 0.2262, 0.1772, 0.6398], ["O", 0.9574, 0.767, 0.9536], ["Hf", 0.1494, 0.6162, 0.53], ["Hf", 0.6994, 0.5691, 0.88], ["O", 0.5433, 0.7774, 0.6459], ["Hf", 0.7146, 0.5232, 0.6869], ["O", 0.8635, 0.3846, 0.4543], ["O", 0.7814, 0.0058, 0.5521], ["O", 0.7683, 0.2159, 0.8883], ["O", 0.0158, 0.4755, 0.7089], ["O", 0.0428, 0.6845, 0.6409], ["Hf", 0.2452, 0.9418, 0.7035], ["O", 0.4839, 0.4614, 0.4931], ["O", 0.005, 0.9769, 0.8946], ["O", 0.6944, 0.4645, 0.8144], ["Hf", 0.3778, 0.8048, 0.7996], ["Hf", 0.4192, 0.6972, 0.6834], ["O", 0.5048, 0.9986, 0.8906], ["O", 0.8982, 0.6419, 0.7632], ["Hf", 0.1314, 0.8288, 0.6126], ["O", 0.2697, 0.0146, 0.9539], ["O", 0.3106, 0.4912, 0.9571], ["O", 0.6125, 0.6327, 0.9839], ["Hf", 0.9601, 0.1015, 0.5527], ["Hf", 0.8946, 0.3803, 0.5244], ["Ca", 0.1832, 0.2819, 0.8258], ["Hf", 0.6106, 0.864, 0.8573], ["O", 0.1026, 0.3066, 0.6614], ["O", 0.1949, 0.74, 0.8144], ["O", 0.3748, 0.8739, 0.459], ["O", 0.7409, 0.2299, 0.4944], ["O", 0.0223, 0.4531, 0.5685], ["O", 0.2783, 0.9554, 0.8031], ["O", 0.8505, 0.2428, 0.5725], ["Hf", 0.7183, 0.3359, 0.6068], ["O", 0.5883, 0.1896, 0.8296], ["O", 0.5839, 0.6242, 0.7197], ["O", 0.9955, 0.9917, 0.8066], ["O", 0.2696, 0.4028, 0.7557], ["O", 0.0195, 0.2003, 0.8648], ["O", 0.3434, 0.1818, 0.7857], ["Hf", 0.8593, 0.8748, 0.9162], ["O", 0.309, 0.2647, 0.5913], ["O", 0.5868, 0.1921, 0.7316], ["O", 0.0188, 0.2453, 0.514], ["O", 0.9971, 0.9274, 0.5813], ["Hf", 0.1735, 0.315, 0.5491], ["O", 0.3963, 0.6199, 0.7854], ["Hf", 0.8661, 0.1175, 0.8388], ["O", 0.2007, 0.8219, 0.8974], ["Hf", 0.4793, 0.9516, 0.6348], ["O", 0.6325, 0.6225, 0.457], ["O", 0.8686, 0.5415, 0.8605], ["O", 0.6234, 0.6872, 0.8276], ["Hf", 0.6293, 0.1033, 0.5366], ["O", 0.4786, 0.2804, 0.9513], ["O", 0.7705, 0.9612, 0.8609], ["Hf", 0.9872, 0.0061, 0.7413], ["Hf", 0.9321, 0.3241, 0.685], ["O", 0.3304, 0.5513, 0.6656], ["O", 0.127, 0.6232, 0.9857], ["O", 0.1589, 0.9952, 0.6451], ["Hf", 0.2072, 0.4481, 0.6962], ["O", 0.9744, 0.9802, 0.4968], ["O", 0.4311, 0.7867, 0.8644], ["O", 0.9763, 0.2451, 0.9536], ["O", 0.7883, 0.9749, 0.96], ["Ca", 0.9178, 0.3651, 0.901], ["Hf", 0.1172, 0.1333, 0.9187], ["Hf", 0.4114, 0.0824, 0.8339], ["O", 0.6094, 0.456, 0.6414], ["Ca", 0.4489, 0.4166, 0.5605], ["O", 0.2665, 0.2701, 0.4952], ["Hf", 0.3514, 0.3927, 0.9048], ["Hf", 0.3589, 0.8842, 0.9165], ["O", 0.2074, 0.6946, 0.4773], ["O", 0.4075, 0.2347, 0.8729], ["O", 0.0778, 0.8483, 0.7178], ["O", 0.2005, 0.2916, 0.9109], ["O", 0.5185, 0.0074, 0.5775], ["O", 0.8296, 0.6585, 0.6733], ["O", 0.5898, 0.2583, 0.5705]]}, "definitions": "The barrier for holes is the channel's valence edge less the insulator's, and that for electrons is the insulator's conduction edge less the channel's. By our own rule, the glass's valence edge passes over one filled level for every 20 anions, which in oxides usually puts it 0.2 to 0.7 eV under the highest, and with nitrogen can put it further. Its conduction edge passes over up to as many empty levels that are spread over fewer than ten atoms.", "run_times": ["r²SCAN and HSE06 on the channel's crystal in our DFT code (8 atoms): 26 s on 16 vCPUs (Intel Xeon).", "melt, quench and vibrations of the glass with PET-MAD, 6 runs (99 atoms): 1,165 to 2,119 s each on 4 vCPUs (AMD EPYC, Intel Xeon).", "r²SCAN relaxation of the glass in our DFT code, 6 runs (99 atoms): 106 to 568 s each on 16 vCPUs (AMD EPYC, Intel Xeon).", "levels of the glass in our DFT code, once with HSE06 and twice with dielectric-dependent PBE0, 6 runs (99 atoms): 459 to 1,024 s each on 16 vCPUs (AMD EPYC, Intel Xeon).", "melt and quench of the insulator on the channel with PET-MAD, 10 runs (217 atoms): 577 to 1,484 s each on 16 vCPUs (AMD EPYC, Intel Xeon).", "r²SCAN relaxation of the stack in our DFT code, 10 runs (217 atoms): 171 to 624 s each on 16 vCPUs (AMD EPYC, Intel Xeon)."]}